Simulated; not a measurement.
{"material": "I4/mcm CuAl₂(110) on I4/mcm Fe₂B(211)", "family": "joints between two conductors", "design": {"substrate": "Fe2B", "film": "CuAl2", "fit": 1}, "method": "One abrupt interface between two stoichiometric slabs in vacuum, at 0 K, with the film strained to the substrate. Indices are on the axes of each space group's standard setting. Each crystal was relaxed beforehand in r²SCAN+rVV10 in VASP. The learned potential PET-MAD ranked its faces and endings, and with D3 chose the arrangement, and but for magnetic metals and some other magnets set the film's thinning and inner displacements and each slab's far face, which DFT holds as they are. r²SCAN+rVV10 in our DFT code (PAW, 480 eV, dipole correction) relaxed up to 6 Å on each side of the interface, and the same atoms of each slab alone, for up to three pairs of endings. The values are those of the pair with the highest work of separation less the cost of its two cuts, which is the potential's less what the bare slabs gain in DFT.", "check_against_measurements": {"summary": "The works were compared with published values for 30 pairs. The 6 pairs of solid elements, whose values rest on estimated surface energies, were 0.27 J/m² off (root mean square), but the 24 of a metal on a carbide, nitride or boride, mostly measured as liquid drops and then raised by 28% (the median by which the solid metals' calculated surface energies exceed their liquids' measured surface tensions), were 1.3 J/m² too high on average, and their differences hardly beat predicting none (1.15 against 1.26 J/m²). The work functions of 41 faces, nearly all of elements, were 0.31 eV off, and 0.11 eV too low on average. Works between other compounds, and the distance, are unchecked. About a fifth of the library was added after this comparison: most of its magnets, ordered alloys and semimetals, every crystal of over 24 atoms, and those with Pr, Nd or a noble gas.", "properties": {"work of separation": {"bar": "missed, with an error in a change of 1.18 J/m², against a bar of 0.45 and 1.44 for predicting no change", "least_change_taken_as_resolved": "1.45 J/m²"}, "contact potential": {"bar": "missed, with an error in a change of 0.41 eV, against a bar of 0.30 and 0.82 for predicting no change", "least_change_taken_as_resolved": "0.45 eV"}}}, "warnings": ["Nothing tests how far the two crystals would react in time, or whether this interface could be grown. Other faces, endings or oxygen contents can give very different values."], "caution": "Some of these results are doubtful; see the notes after them.", "substrate": {"formula": "Fe2B", "space_group": "I4/mcm", "lattice_lengths_A": [5.081, 5.081, 4.226], "face": "(211)", "cells_in_the_ending": 1, "outer_planes_before_relaxing": "FeB, Fe₂ at 0.5 Å, FeB at 0.9 Å, FeB at 2.1 Å", "on_the_relaxed_bare_face": "each element's outermost atom lies at a depth of 0.0 Å for B and 0.1 Å for Fe", "bare_work_function_eV": 4.76}, "film": {"formula": "CuAl2", "space_group": "I4/mcm", "lattice_lengths_A": [5.99, 5.99, 4.791], "face": "(110)", "cells_in_the_ending": 1, "outer_planes_before_relaxing": "Al₂, Al at 1.3 Å, Cu₂ at 2.1 Å, Al at 2.9 Å", "on_the_relaxed_bare_face": "each element's outermost atom lies at a depth of 0.0 Å for Al and 2.1 Å for Cu", "note": "The lattice lengths are the unstrained crystal's, and the bare levels the strained film's.", "bare_work_function_eV": 4.52}, "fit": "4 cells of CuAl₂(110) on 3 of Fe₂B(211), with [1-13] along [1-31], in 81.8 Å² and 180 atoms; the film is strained by +2.7% and −1.9% in the plane and −0.2% along its normal", "values": {"work_of_separation_J_per_m2": 3.08, "shortest_distance_across_A": 2.24, "contact_potential_eV": -0.24}, "standard_errors": {}, "definitions": {"work_of_separation_J_per_m2": "The energy to part the interface into two relaxed slabs, with the film still strained.", "shortest_distance_across_A": "The shortest distance between an atom of the substrate and one of the film.", "contact_potential_eV": "The film's work function less the substrate's, on the bare faces that join."}, "search": ["the learned potential PET-MAD, with D3's dispersion, relaxed 32 placings of 2 pairs of endings, and has a work of separation of 4.24 J/m² for this one", "Fe₂B ends, before relaxing and in one cell of its face, in FeB, Fe₂ at 0.5 Å, FeB at 0.9 Å, FeB at 2.1 Å", "CuAl₂ ends, before relaxing and in one cell of its face, in Al₂, Al at 1.3 Å, Cu₂ at 2.1 Å, Al at 2.9 Å", "the potential has no spin, and was given Cr in place of Fe", "in the search, ferromagnetic Fe₂B kept its bulk's structure throughout"], "other_endings": ["in the same DFT with CuAl₂ ending in Al, Cu₂ at 0.8 Å, Al at 1.5 Å, Al₂ at 2.9 Å, which ranks 0.16 J/m² behind: contact potential −0.34 eV and work of separation 2.91 J/m², with a bare work function of 4.42 eV for CuAl₂ and Cu–B nearest across (its joined cell's furthest atom, of Al, moved 1.74 Å; less sure, for a rearranged joined cell)"], "bonding": "shortest distance across 2.24 Å (Al–B, the film's atom first); contacts within 1.17 times their covalent radii and 0.7 Å of both atoms' shortest: Al–B 8.6 per nm² at 2.24–2.33 Å, Al–Fe 35.5 per nm² at 2.38–2.93 Å", "structure": {"cell_A": [[-5.123, 6.539, 0.0], [-7.381, -6.539, 0.0], [0.0, 0.0, 38.4]], "symbols": "B Fe Fe Fe Fe B B Fe Fe Fe Fe B B Fe Fe Fe Fe B B Fe Fe Fe Fe B B Fe Fe Fe Fe B B Fe Fe Fe Fe B B Fe Fe Fe Fe B B Fe Fe Fe Fe B B Fe Fe Fe Fe B B Fe Fe Fe Fe B B Fe Fe Fe Fe B B Fe Fe Fe Fe B B Fe Fe Fe Fe B B Fe Fe Fe Fe B B Fe Fe Fe Fe B B Fe Fe Fe Fe B B Fe Fe Fe Fe B B Fe Fe Fe Fe B Al Cu Cu Al Al Al Al Cu Cu Al Al Al Al Cu Cu Al Al Al Al Cu Cu Al Al Al Al Cu Cu Al Al Al Al Cu Cu Al Al Al Al Cu Cu Al Al Al Al Cu Cu Al Al Al Al Cu Cu Al Al Al Al Cu Cu Al Al Al Al Cu Cu Al Al Al Al Cu Cu Al Al Al", "substrate_atoms": 108, "positions_from_the_learned_potential_A": [[-7.68, 2.9, 7.48], [-5.56, 5.92, 7.64], [-5.6, 3.23, 7.98], [-6.67, 1.05, 7.98], [-2.54, -1.64, 8.31], [-4.59, 1.38, 8.48], [-1.49, -0.14, 9.48], [-7.71, 2.87, 9.64], [-7.74, 0.18, 9.98], [-5.6, 4.55, 9.98], [-5.64, 1.86, 10.31], [-2.56, -1.67, 10.48], [-3.63, -3.19, 11.48], [-1.51, -0.17, 11.65], [-6.67, 3.68, 11.98], [-7.74, 1.5, 11.98], [-3.61, -1.19, 12.31], [-5.66, 1.83, 12.48], [-6.73, 0.31, 13.48], [-3.65, -3.21, 13.65], [-4.65, 0.64, 13.98], [-6.67, 5.0, 13.98], [-6.71, 2.31, 14.32], [-3.63, -1.21, 14.48], [-5.66, 3.8, 15.48], [-6.75, 0.28, 15.65], [-7.74, 4.13, 15.98], [-4.65, 1.96, 15.99], [-5.64, 5.8, 16.32], [-6.73, 2.28, 16.48], [-7.8, 0.76, 17.48], [-5.68, 3.78, 17.65], [-5.72, 1.09, 17.98], [-2.62, -1.09, 17.99], [-7.78, 2.76, 18.32], [-5.66, 5.78, 18.48], [-3.52, 2.9, 7.48], [-8.78, -0.62, 7.64], [-8.81, -3.31, 7.98], [-2.5, 1.05, 7.98], [-10.88, -1.64, 8.31], [-7.8, -5.16, 8.48], [-9.83, -0.14, 9.48], [-3.54, 2.87, 9.64], [-3.57, 0.18, 9.98], [-8.81, -1.99, 9.98], [-1.47, 1.86, 10.31], [-10.9, -1.67, 10.48], [-4.59, 3.35, 11.48], [-9.85, -0.17, 11.65], [-9.88, -2.86, 11.98], [-3.57, 1.5, 11.98], [-4.57, 5.35, 12.31], [-1.49, 1.83, 12.48], [-2.56, 0.31, 13.48], [-4.61, 3.33, 13.65], [-7.86, -5.9, 13.98], [-9.88, -1.54, 13.98], [-2.54, 2.31, 14.32], [-4.59, 5.33, 14.48], [-8.87, -2.73, 15.48], [-2.58, 0.28, 15.65], [-3.57, 4.13, 15.98], [-7.86, -4.58, 15.99], [-8.85, -0.73, 16.32], [-2.56, 2.28, 16.48], [-3.63, 0.76, 17.48], [-8.89, -2.76, 17.65], [-1.55, 1.09, 17.98], [-10.96, -1.09, 17.99], [-3.61, 2.76, 18.32], [-8.87, -0.76, 18.48], [-6.73, -3.64, 7.48], [-4.61, -0.62, 7.64], [-4.65, -3.31, 7.98], [-10.84, 1.05, 7.98], [-6.71, -1.64, 8.31], [-8.76, 1.38, 8.48], [-5.66, -0.14, 9.48], [-6.75, -3.67, 9.64], [-11.91, 0.18, 9.98], [-4.65, -1.99, 9.98], [-9.8, 1.86, 10.31], [-6.73, -1.67, 10.48], [-7.8, -3.19, 11.48], [-5.68, -0.17, 11.65], [-5.72, -2.86, 11.98], [-6.79, -5.04, 11.98], [-7.78, -1.19, 12.31], [-9.83, 1.83, 12.48], [-10.9, 0.31, 13.48], [-7.82, -3.21, 13.65], [-8.81, 0.64, 13.98], [-5.72, -1.54, 13.98], [-5.75, -4.23, 14.32], [-7.8, -1.21, 14.48], [-4.7, -2.73, 15.48], [-10.92, 0.28, 15.65], [-6.79, -2.41, 15.98], [-8.81, 1.96, 15.99], [-4.68, -0.73, 16.32], [-5.77, -4.26, 16.48], [-6.85, -5.78, 17.48], [-4.73, -2.76, 17.65], [-9.88, 1.09, 17.98], [-6.79, -1.09, 17.99], [-6.82, -3.78, 18.32], [-4.7, -0.76, 18.48], [-11.12, -1.31, 30.92], [-9.27, 0.32, 30.46], [-6.35, -5.41, 30.47], [-8.92, -2.13, 29.75], [-10.65, -0.03, 28.37], [-4.2, 3.93, 28.37], [-8.91, -2.14, 27.03], [-6.35, -5.41, 26.29], [-9.27, 0.31, 26.29], [-11.12, -1.32, 25.53], [-8.47, -0.81, 24.21], [-9.41, -3.4, 24.25], [-11.3, -1.17, 22.84], [-9.34, 0.34, 21.92], [-6.37, -5.35, 22.1], [-8.99, -2.12, 21.85], [-6.68, -5.88, 19.71], [-4.1, 4.56, 20.17], [-7.43, 1.95, 30.92], [-5.58, 3.59, 30.46], [-2.66, -2.14, 30.47], [-5.23, 1.13, 29.75], [-6.96, 3.24, 28.37], [-7.89, 0.66, 28.37], [-5.22, 1.13, 27.03], [-2.66, -2.14, 26.29], [-5.58, 3.58, 26.29], [-7.43, 1.95, 25.53], [-4.73, 2.41, 24.22], [-5.71, -0.2, 24.23], [-7.74, 2.07, 22.67], [-5.55, 3.61, 22.14], [-2.6, -2.03, 22.25], [-5.34, 1.07, 21.94], [-5.9, 2.68, 19.94], [-7.7, 0.56, 19.8], [-3.02, 0.32, 30.92], [-8.56, -4.59, 30.46], [-3.38, 2.77, 30.47], [-0.82, -0.5, 29.75], [-2.56, 1.6, 28.37], [-3.48, -0.97, 28.37], [-0.82, -0.5, 27.03], [-3.38, 2.77, 26.29], [-8.56, -4.59, 26.29], [-3.02, 0.31, 25.53], [-7.74, -5.75, 24.22], [-6.34, 4.77, 24.24], [-2.92, 0.33, 22.82], [-8.57, -4.55, 22.25], [-3.41, 2.59, 21.49], [-1.4, -0.57, 20.61], [-3.69, 0.72, 19.73], [-3.58, -2.02, 20.03], [-6.71, -2.95, 30.92], [-4.86, -1.32, 30.46], [-7.07, -0.5, 30.47], [-4.51, -3.77, 29.75], [-6.25, -1.67, 28.37], [-7.17, -4.24, 28.37], [-4.51, -3.77, 27.03], [-7.07, -0.5, 26.29], [-4.86, -1.32, 26.29], [-6.71, -2.96, 25.53], [-4.04, -2.5, 24.2], [-10.1, 1.47, 24.18], [-6.59, -3.01, 22.86], [-4.86, -1.36, 22.09], [-7.14, -0.53, 22.09], [-9.87, 2.28, 20.26], [-6.42, -2.05, 20.2], [-8.83, -3.95, 19.93]], "relaxed_positions_A": [[-7.68, 2.9, 7.48], [-5.56, 5.92, 7.64], [-5.6, 3.23, 7.98], [-6.67, 1.05, 7.98], [-2.54, -1.64, 8.31], [-4.59, 1.38, 8.48], [-1.49, -0.14, 9.48], [-7.71, 2.87, 9.64], [-7.74, 0.18, 9.98], [-5.6, 4.55, 9.98], [-5.64, 1.86, 10.31], [-2.56, -1.67, 10.48], [-3.63, -3.19, 11.48], [-1.51, -0.17, 11.65], [-6.67, 3.68, 11.98], [-7.74, 1.5, 11.98], [-3.61, -1.19, 12.31], [-5.66, 1.83, 12.48], [-6.73, 0.31, 13.48], [-3.65, -3.19, 13.67], [-4.65, 0.66, 13.98], [-6.65, 4.99, 14.0], [-6.71, 2.31, 14.31], [-3.59, -1.15, 14.45], [-5.7, 3.76, 15.53], [-6.74, 0.31, 15.67], [-7.78, 4.17, 16.02], [-4.62, 1.95, 16.01], [-5.64, 5.8, 16.26], [-6.69, 2.35, 16.48], [-7.85, 0.7, 17.49], [-5.69, 3.83, 17.7], [-5.77, 1.13, 18.06], [-2.56, -1.08, 18.05], [-7.89, 2.68, 18.29], [-5.59, 5.83, 18.38], [-3.52, 2.9, 7.48], [-8.78, -0.62, 7.64], [-8.81, -3.31, 7.98], [-2.5, 1.05, 7.98], [-10.88, -1.64, 8.31], [-7.8, -5.16, 8.48], [-9.83, -0.14, 9.48], [-3.54, 2.87, 9.64], [-3.57, 0.18, 9.98], [-8.81, -1.99, 9.98], [-1.47, 1.86, 10.31], [-10.9, -1.67, 10.48], [-4.59, 3.35, 11.48], [-9.85, -0.17, 11.65], [-9.88, -2.86, 11.98], [-3.57, 1.5, 11.98], [-4.57, 5.35, 12.31], [-1.49, 1.83, 12.48], [-2.56, 0.31, 13.48], [-4.61, 3.34, 13.66], [-7.87, -5.88, 13.98], [-9.86, -1.54, 13.97], [-2.54, 2.3, 14.3], [-4.55, 5.38, 14.44], [-8.9, -2.77, 15.5], [-2.59, 0.3, 15.68], [-3.59, 4.15, 15.96], [-7.83, -4.59, 16.0], [-8.86, -0.72, 16.19], [-2.5, 2.36, 16.44], [-3.7, 0.69, 17.5], [-8.89, -2.69, 17.66], [-1.59, 1.09, 18.01], [-10.91, -1.08, 17.97], [-3.62, 2.74, 18.23], [-8.86, -0.68, 18.24], [-6.73, -3.64, 7.48], [-4.61, -0.62, 7.64], [-4.65, -3.31, 7.98], [-10.84, 1.05, 7.98], [-6.71, -1.64, 8.31], [-8.76, 1.38, 8.48], [-5.66, -0.14, 9.48], [-6.75, -3.67, 9.64], [-11.91, 0.18, 9.98], [-4.65, -1.99, 9.98], [-9.8, 1.86, 10.31], [-6.73, -1.67, 10.48], [-7.8, -3.19, 11.48], [-5.68, -0.17, 11.65], [-5.72, -2.86, 11.98], [-6.79, -5.04, 11.98], [-7.78, -1.19, 12.31], [-9.83, 1.83, 12.48], [-10.9, 0.31, 13.48], [-7.82, -3.2, 13.66], [-8.82, 0.67, 13.97], [-5.68, -1.55, 13.99], [-5.75, -4.23, 14.31], [-7.75, -1.16, 14.43], [-4.74, -2.78, 15.56], [-10.92, 0.31, 15.66], [-6.81, -2.38, 15.97], [-8.79, 1.95, 16.0], [-4.69, -0.75, 16.27], [-5.73, -4.19, 16.47], [-6.89, -5.85, 17.5], [-4.79, -2.72, 17.79], [-9.91, 1.11, 18.03], [-6.83, -1.07, 17.97], [-6.84, -3.84, 18.29], [-4.72, -0.68, 18.37], [-11.13, -1.35, 30.93], [-9.28, 0.28, 30.47], [-6.36, -5.44, 30.48], [-8.92, -2.17, 29.76], [-10.66, -0.07, 28.38], [-4.2, 3.9, 28.38], [-8.92, -2.17, 27.04], [-6.36, -5.44, 26.3], [-9.28, 0.28, 26.3], [-11.12, -1.35, 25.54], [-8.46, -0.85, 24.19], [-9.41, -3.49, 24.19], [-11.25, -1.2, 22.79], [-9.29, 0.34, 21.96], [-6.32, -5.35, 22.08], [-8.97, -2.14, 21.76], [-6.63, -5.92, 19.73], [-3.93, 4.4, 20.11], [-7.44, 1.92, 30.93], [-5.59, 3.55, 30.47], [-2.67, -2.17, 30.48], [-5.23, 1.1, 29.76], [-6.97, 3.2, 28.38], [-7.89, 0.63, 28.38], [-5.23, 1.1, 27.04], [-2.67, -2.17, 26.3], [-5.59, 3.55, 26.3], [-7.43, 1.92, 25.54], [-4.77, 2.38, 24.18], [-5.71, -0.24, 24.19], [-7.63, 2.0, 22.75], [-5.53, 3.62, 22.1], [-2.62, -2.14, 22.17], [-5.32, 1.03, 21.74], [-6.1, 2.83, 19.92], [-7.69, 0.5, 19.81], [-3.03, 0.29, 30.93], [-8.56, -4.62, 30.47], [-3.39, 2.74, 30.48], [-0.83, -0.53, 29.76], [-2.56, 1.57, 28.38], [-3.49, -1.0, 28.38], [-0.82, -0.54, 27.04], [-3.38, 2.73, 26.3], [-8.56, -4.62, 26.3], [-3.03, 0.28, 25.54], [-7.71, -5.78, 24.21], [-6.38, 4.75, 24.22], [-2.95, 0.22, 22.8], [-8.55, -4.71, 22.16], [-3.38, 2.61, 21.89], [-1.3, -0.67, 20.64], [-3.63, 0.79, 19.74], [-3.62, -1.97, 19.97], [-6.72, -2.98, 30.93], [-4.87, -1.35, 30.47], [-7.08, -0.53, 30.48], [-4.52, -3.8, 29.76], [-6.25, -1.7, 28.38], [-7.18, -4.27, 28.38], [-4.51, -3.81, 27.04], [-7.08, -0.54, 26.3], [-4.87, -1.35, 26.3], [-6.72, -2.99, 25.54], [-4.04, -2.52, 24.2], [-10.1, 1.45, 24.19], [-6.62, -3.04, 22.87], [-4.89, -1.44, 22.06], [-7.11, -0.58, 22.05], [-9.81, 2.26, 20.32], [-6.46, -2.1, 20.11], [-8.89, -3.91, 19.86]], "largest_force_eV_per_A": 0.066}, "notes_on_the_results": {"warnings": ["The joined cell has rearranged, moving an atom of Al in CuAl₂ by 1.7 Å, and another search could end elsewhere."]}, "run_times": ["structure search with the learned potential PET-MAD and D3 (180 atoms): 291 s on 16 vCPUs (Intel Xeon).", "r²SCAN+rVV10 relaxation of a slab in our DFT code, 5 runs (72 to 180 atoms): 37 to 1,673 s each on 16 vCPUs (AMD EPYC, Intel Xeon).", "r²SCAN+rVV10 single point of a slab in our DFT code, 2 runs (180 atoms): 488 to 847 s each on 60 vCPUs (Intel Xeon).", "r²SCAN+rVV10 single point of a slab in our DFT code, 3 runs (72 to 108 atoms): 29 to 294 s each on 16 vCPUs (AMD EPYC)."]}